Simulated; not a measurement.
{"formula": "ZnC2O4", "space_group": "P2_1/c", "property": "effective masses", "method": {"name": "r²SCAN without spin–orbit coupling or phonons, as the bare bands' conductivity masses, averaged over each edge's carriers at 300 K", "program": "The DFT code and BoltzTraP2 26.3.1", "known_error": "We have no test on bands as narrow as its electrons', whose masses depend strongly on the functional, and whose real carriers often hop as small polarons, while in our tests the holes' masses of nine semiconductors were 13% off HSE06's."}, "notes": ["A carrier's mass is the harmonic mean over directions.", "The distance to the next band is the least at one k-point, among the states within 0.1 eV of the edge.", "Coordinates of k are in the reciprocal axes of the conventional cell.", "The remaining notes are on the crystal's structure and ground state.", "The gap in r²SCAN is typically 20 to 30% too narrow, by our tests."], "structure": {"cell": {"a": 5.331, "b": 5.118, "c": 6.133, "beta": 119.69}, "sites": [["Zn", "2a", 0, 0, 0], ["C", "4e", 0.4554, 0.1182, 0.9101], ["O", "4e", 0.2014, 0.2029, 0.8223], ["O", "4e", 0.3575, 0.7099, 0.6352]], "relaxed_in": "r²SCAN", "starting_structure": "a calculated one from the Materials Project"}, "values": {"electron_mass_mₑ": 3.1, "electron_masses_by_direction_mₑ": {"at 12° from c": 2.0, "along b": 3.0, "at 12° from the normal to the bc plane": 6.5}, "electron_density_of_states_mass_mₑ": 6.7, "effective_density_of_conduction_states_at_300_K_per_cm3": 4.3e+20, "conduction_bottom_at": "zone-boundary point k = (0, 0.5, 0.5)", "distance_to_the_next_conduction_band_eV": 0.0, "hole_mass_mₑ": 1.5, "hole_masses_by_direction_mₑ": {"at 2° from a": 0.73, "along b": 3.3, "at 2° from the normal to the ab plane": 3.5}, "hole_density_of_states_mass_mₑ": 5.7, "effective_density_of_valence_states_at_300_K_per_cm3": 3.4e+20, "valence_top_at": "zone-boundary point k = (0, 0.5, 0.5)", "distance_to_the_next_valence_band_eV": 0.0}, "ground_state": {"method": "r²SCAN", "program": "dft", "energy_above_hull_meV_per_atom": 81, "magnetic_order": "none"}, "notes_on_the_results": {"notes": ["Two bands meet at the conduction bottom.", "Two bands meet at the valence top."]}, "run_times": {"this_property": ["r²SCAN single point with band energies, 5 runs (14 atoms, 72 k-points): from 7 s (bands at 282 k-points) to 13 s (bands at 320 k-points) on 16 vCPUs, summing to 46 s.", "r²SCAN single point with band energies (14 atoms, 72 k-points, bands at 1 k-point): 6 s on 4 vCPUs (AMD EPYC).", "BoltzTraP2, band interpolation and Boltzmann transport (14 atoms, 4 bands, 622 irreducible k-points): 8 s on 4 vCPUs (Intel Xeon).", "Together these used 13 vCPU-minutes."]}}